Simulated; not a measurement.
{"formula": "Ba2PdAu", "space_group": "Fm-3m", "property": "Mössbauer parameters", "of": {"nucleus": "197Au"}, "method": {"name": "r²SCAN", "program": "dft", "known_error": "In our tests on ten salts, and no alloy, its splittings missed the measured ones by 0.4 mm/s on average, and by as much where they were small."}, "notes": ["The parameters are for atoms at rest. They are calculated with harder PAW data than usual. Velocities are for the γ ray of 77.3 keV.", "The line was fitted to shifts from −1.47 to +2.45 mm/s, so one outside that range may be further off.", "The values leave out spin–orbit coupling."], "caution": "The crystal's structure or ground state is in some doubt; see the notes after the results.", "values": {"sites": {"Au": {"isomer_shift_mm_per_s": null, "quadrupole_splitting_mm_per_s": 0}}}, "structure": {"cell": {"a": 7.851}, "sites": [["Ba", "8c", 0.25, 0.25, 0.25], ["Pd", "4a", 0, 0, 0], ["Au", "4b", 0.5, 0.5, 0.5]], "relaxed_in": "r²SCAN", "starting_structure": "a calculated one from the Alexandria database"}, "ground_state": {"method": "r²SCAN", "program": "dft", "energy_above_hull_meV_per_atom": 40, "magnetic_order": "none"}, "notes_on_the_results": {"notes": ["At Au the isomer shift comes out as +7.84 mm/s.", "By Löwdin's projections, Au's d orbitals hold 9.72 electrons. These counts move charge from anions to cations, so they compare only between sites with like neighbours, and to about 0.03 electron.", "The isomer shift is against a source in Pt, from the density at the nucleus by a straight line that is fitted to the measured shifts of 12 sites. It misses those by nearly a fifth of their range, so the shift isn't given as a value.", "The remaining notes are on the crystal's structure and ground state.", "The crystal lies 40 meV per atom above another structure of this formula, one from OQMD in space group P2_1/m."]}, "run_times": {"this_property": ["r²SCAN single point with electric field gradients, 2 runs (4 atoms, 800 eV cutoff): 40 s (15×15×15 k-mesh) and 69 s (20×20×20 k-mesh) on 4 vCPUs (Intel Xeon).", "r²SCAN single point (4 atoms, 12×12×12 k-mesh): 13 s on 4 vCPUs (Intel Xeon).", "Together these used 8.1 vCPU-minutes."]}}